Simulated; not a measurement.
{"formula": "La4FeSb2S10", "space_group": "Pbcm", "property": "formation and cohesive energy", "units": {"formation energy": "eV per atom", "cohesive energy": "eV per atom"}, "notes": ["The measured volume is a single paper's, mostly at room temperature, and other papers' can differ from it by 1 or 2%.", "These energies are for 0 K, without zero-point motion, and without spin–orbit coupling unless their method names it.", "The starting structure is a measured one from the Crystallography Open Database, with 68 atoms in the primitive cell.", "Each ground state has the lowest of a few collinear magnetic orders, which needn't be the real crystal's.", "A method without structure_from relaxed the crystal itself. Its time sums all of its runs on this crystal, with any search of magnetic orders. A method with structure_from starts from that ground state, whose runs its time leaves out, and so does one with relaxed_again_from, which then relaxes the crystal by its own method. Runs on elements and free atoms, which many crystals share, are mostly left out too. Machines differ, so like runs' times can differ severalfold. K-points are counted before symmetry."], "notes_on_several_methods": [{"methods": ["LDA", "BLYP", "PBE", "PBEsol", "revPBE", "RPBE", "PBE+D3"], "note": "The ground state's runs didn't search the filling of the open d or f shell, so a state of lower energy, perhaps with a gap, may have been missed."}], "calculated": {"the local density approximation": [{"method": "LDA", "program": "our DFT code", "notes": ["Its PAW files were made for PBE, and in tests two programs' LDA formation energies typically differed by 0.01 eV per atom, and by 0.02 in oxides."], "values": {"formation energy": -1.486}, "volume_above_measured_percent": -7.0, "magnetic_order": "antiferromagnetic, undecided", "vCPU_hours": 14, "longest_run": "Our DFT code, LDA single point with band energies (136 atoms, 36 k-points, bands at 39 k-points, spin-polarised): 10 min on 16 vCPUs (AMD EPYC)"}], "GGAs": [{"method": "BLYP", "program": "our DFT code", "values": {"formation energy": -1.401}, "volume_above_measured_percent": 9.1, "magnetic_order": "ferromagnetic, undecided", "vCPU_hours": 20, "longest_run": "Our DFT code, BLYP single point with band energies (68 atoms, 60 k-points, bands at 57 k-points, spin-polarised): 13 min on 16 vCPUs (Intel Xeon)"}, {"method": "PBE", "program": "our DFT code", "values": {"formation energy": -1.408}, "volume_above_measured_percent": 0.9, "magnetic_order": "ferromagnetic, undecided", "vCPU_hours": 15, "longest_run": "Our DFT code, PBE single point (136 atoms, 30 k-points, spin-polarised): 8.8 min on 32 vCPUs (Intel Xeon)"}, {"method": "PBEsol", "program": "our DFT code", "values": {"formation energy": -1.462}, "volume_above_measured_percent": -4.5, "magnetic_order": "ferromagnetic, undecided", "vCPU_hours": 15, "longest_run": "Our DFT code, PBEsol single point with band energies (68 atoms, 72 k-points, bands at 45 k-points, spin-polarised): 5.6 min on 16 vCPUs (Intel Xeon)", "notes_on_the_results": {"notes": ["Its formation energy is from double hcp La (space group P6_3/mmc), hcp Fe (space group P6_3/mmc, antiferromagnetic in PBEsol, unlike the real metal; PBEsol puts this form 37 meV per atom lower than bcc Fe), rhombohedral Sb (space group R-3m) and orthorhombic S₈ (space group Fddd)."]}}, {"method": "revPBE", "program": "our DFT code", "values": {"formation energy": -1.335}, "volume_above_measured_percent": 3.6, "magnetic_order": "ferromagnetic, undecided", "vCPU_hours": 13, "longest_run": "Our DFT code, revPBE relaxation (68 atoms, 45 k-points, spin-polarised, 8 steps): 5.9 min on 16 vCPUs (AMD EPYC)"}, {"method": "RPBE", "program": "our DFT code", "values": {"formation energy": -1.324}, "volume_above_measured_percent": 4.7, "magnetic_order": "ferromagnetic, undecided", "vCPU_hours": 14, "longest_run": "Our DFT code, RPBE single point (136 atoms, 16 k-points, spin-polarised, light settings): 6.1 min on 16 vCPUs (Intel Xeon)"}], "GGAs with dispersion forces": [{"method": "PBE+D3", "program": "our DFT code", "values": {"formation energy": -1.512}, "volume_above_measured_percent": -3.5, "magnetic_order": "ferromagnetic, undecided", "vCPU_hours": 17, "longest_run": "Our DFT code, PBE+D3 single point with band energies (68 atoms, 60 k-points, bands at 52 k-points, spin-polarised): 16 min on 16 vCPUs (Intel Xeon)"}, {"method": "revPBE+D3", "program": "our DFT code", "values": {"formation energy": -1.559}, "volume_above_measured_percent": -5.1, "magnetic_order": "antiferromagnetic", "vCPU_hours": 23, "longest_run": "Our DFT code, revPBE+D3 single point with band energies (136 atoms, 36 k-points, bands at 34 k-points, spin-polarised): 16 min on 32 vCPUs (Intel Xeon)"}], "meta-GGAs": [{"method": "r²SCAN", "program": "our DFT code", "values": {"formation energy": -1.643, "cohesive energy": 4.88}, "volume_above_measured_percent": 1.5, "magnetic_order": "antiferromagnetic", "vCPU_hours": 19, "longest_run": "Our DFT code, r²SCAN single point with band energies (136 atoms, 18 k-points, bands at 34 k-points, spin-polarised): 14 min on 16 vCPUs (AMD EPYC)"}, {"method": "r²SCAN+D3", "program": "our DFT code", "values": {"formation energy": -1.68}, "volume_above_measured_percent": -0.5, "magnetic_order": "antiferromagnetic", "vCPU_hours": 24, "longest_run": "Our DFT code, r²SCAN+D3 relaxation (68 atoms, 45 k-points, spin-polarised, 10 steps): 17 min on 16 vCPUs (Intel Xeon)"}, {"method": "r²SCAN+D4", "program": "our DFT code", "values": {"formation energy": -1.676}, "volume_above_measured_percent": 0.3, "magnetic_order": "antiferromagnetic", "vCPU_hours": 32, "longest_run": "Our DFT code, r²SCAN+D4 single point with band energies (136 atoms, 18 k-points, bands at 34 k-points, spin-polarised): 35 min on 16 vCPUs (Intel Xeon)"}, {"method": "r²SCAN+rVV10", "program": "our DFT code", "values": {"formation energy": -1.673, "cohesive energy": 5.1}, "volume_above_measured_percent": -0.2, "magnetic_order": "antiferromagnetic", "vCPU_hours": 20, "longest_run": "Our DFT code, r²SCAN+rVV10 single point with band energies (68 atoms, 45 k-points, bands at 40 k-points, spin-polarised): 5.5 min on 16 vCPUs (AMD EPYC)"}, {"method": "r²SCAN+rVV10, corrected for spin–orbit coupling", "program": "our DFT code", "structure_from": "r²SCAN+rVV10", "spin_orbit_shift_from": {"formation energy": "r²SCAN+rVV10+SOC in our DFT code"}, "values": {"formation energy": -1.671}, "vCPU_hours": 75, "longest_run": "Our DFT code, r²SCAN+rVV10+SOC single point with band energies (68 atoms, 8 k-points, bands at 11 k-points): 4.7 h on 16 vCPUs (AMD EPYC)"}, {"method": "r²SCAN, corrected for spin–orbit coupling", "program": "our DFT code", "structure_from": "r²SCAN", "spin_orbit_shift_from": {"formation energy": "r²SCAN+SOC in our DFT code"}, "values": {"formation energy": -1.641}, "vCPU_hours": 86, "longest_run": "Our DFT code, r²SCAN+SOC single point with band energies (136 atoms, 6 k-points, bands at 13 k-points): 2.7 h on 32 vCPUs (AMD EPYC)"}], "hybrid functionals": [{"method": "HSE06", "program": "our DFT code", "values": {"formation energy": -1.616}, "volume_above_measured_percent": 0.8, "magnetic_order": "antiferromagnetic", "vCPU_hours": 65, "longest_run": "Our DFT code, HSE06 single point (68 atoms, 2 k-points, spin-polarised): 40 min on 32 vCPUs (AMD EPYC)"}, {"method": "HSE06+D3", "program": "our DFT code", "values": {"formation energy": -1.73}, "volume_above_measured_percent": -4.6, "magnetic_order": "antiferromagnetic", "vCPU_hours": 69, "longest_run": "Our DFT code, HSE06+D3 single point (68 atoms, 2 k-points, spin-polarised): 33 min on 32 vCPUs (AMD EPYC)"}, {"method": "HSEsol", "program": "our DFT code", "values": {"formation energy": -1.655}, "volume_above_measured_percent": -2.6, "magnetic_order": "antiferromagnetic", "vCPU_hours": 525, "longest_run": "Our DFT code, HSEsol relaxation (68 atoms, 2 k-points, spin-polarised, 8 steps): 6.4 h on 32 vCPUs (Intel Xeon)"}, {"method": "PBE0", "program": "our DFT code", "values": {"formation energy": -1.643}, "volume_above_measured_percent": 0.9, "magnetic_order": "antiferromagnetic", "vCPU_hours": 66, "longest_run": "Our DFT code, PBE0 single point (68 atoms, 2 k-points, spin-polarised): 29 min on 32 vCPUs (AMD EPYC)"}, {"method": "r²SCAN0", "program": "our DFT code", "values": {"formation energy": -1.791}, "volume_above_measured_percent": 1.6, "magnetic_order": "antiferromagnetic", "vCPU_hours": 83, "longest_run": "Our DFT code, r²SCAN0 single point (68 atoms, 2 k-points, spin-polarised): 58 min on 32 vCPUs (Intel Xeon)"}, {"method": "r²SCANh", "program": "our DFT code", "values": {"formation energy": -1.702}, "volume_above_measured_percent": 1.6, "magnetic_order": "antiferromagnetic", "vCPU_hours": 58, "longest_run": "Our DFT code, r²SCAN single point with band energies (68 atoms, 45 k-points, bands at 40 k-points, spin-polarised): 27 min on 16 vCPUs (Intel Xeon)"}, {"method": "HSE06, corrected for spin–orbit coupling", "program": "our DFT code", "structure_from": "HSE06", "spin_orbit_shift_from": {"formation energy": "r²SCAN+SOC in our DFT code"}, "values": {"formation energy": -1.614}, "vCPU_hours": 36, "longest_run": "Our DFT code, r²SCAN+SOC single point with band energies (68 atoms, 8 k-points, bands at 12 k-points): 2.3 h on 16 vCPUs (AMD EPYC)"}]}, "without_a_value": [{"methods": ["B3LYP in our DFT code"], "why": "It ran, and gave no value of this that we count. Its report says: Elemental Sb couldn't be calculated in B3LYP, so there is no formation energy."}, {"methods": ["AM05 in VASP", "BEEF-vdW in VASP", "vdW-DF2 in VASP", "rev-vdW-DF2 in VASP", "optB86b-vdW in VASP", "optB88-vdW in VASP", "vdW-DF-cx in VASP", "vdW-DF3-opt2 in VASP", "rVV10 in VASP", "LAK in VASP", "PBEsol in VASP", "r²SCAN in VASP", "r²SCAN in ABINIT", "PBE in VASP", "revTPSS in VASP"], "why": "It gave no result. It was stopped before it finished."}, {"methods": ["PBE+U in our DFT code"], "why": "It ran, and gave no value of this that we count."}, {"methods": ["SCAN in VASP"], "why": "Our set-up doesn't run it."}, {"methods": ["MS2 in VASP"], "why": "It gave no result. VASP ran short of memory."}, {"methods": ["r²SCAN-L in VASP"], "why": "Our set-up doesn't run it."}, {"methods": ["OFR2 in VASP"], "why": "Our set-up doesn't run it."}]}